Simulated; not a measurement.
{"formula": "Rb3Mg2Br2Cl5", "space_group": "I4/mmm", "property": "Bader charges", "method": {"name": "r²SCAN+rVV10, with Bader's analysis of the density", "program": "our DFT code", "known_error": "In our tests on over 100 crystals, our DFT code's and VASP's mean charges of an element differed by 0.01 e in the median, and by about 0.3 e at most, in perchlorates, where our DFT code's match a calculation with all the electrons."}, "notes": ["A Bader charge is not an oxidation state: in a salt it's usually smaller, and in an alloy it also counts how the atoms share the space.", "Our own script averages the atoms' charges, and gives any maximum of the density on a bond between two like atoms of a non-metal or metalloid to those atoms.", "The remaining notes are on the crystal's structure and ground state.", "The gap of a halide in r²SCAN+rVV10 is typically 25 to 35% too narrow, by our tests."], "structure": {"cell": {"a": 4.983, "c": 26.717}, "sites": [["Rb", "2a", 0, 0, 0], ["Rb", "4e", 0, 0, 0.1789], ["Mg", "4e", 0, 0, 0.406], ["Br", "4e", 0, 0, 0.3065], ["Cl", "2b", 0, 0, 0.5], ["Cl", "8g", 0, 0.5, 0.0917]], "relaxed_in": "r²SCAN+rVV10", "starting_structure": "a calculated one from the Alexandria database"}, "values": {"mean_charges_e": {"Rb": 0.86, "Mg": 1.74, "Br": -0.84, "Cl": -0.88}, "mean_basin_volumes_Å3": {"Rb": 27.2, "Mg": 5.5, "Br": 43.8, "Cl": 29.8}}, "ground_state": {"method": "r²SCAN+rVV10", "program": "our DFT code", "energy_above_hull_meV_per_atom": 0, "magnetic_order": "none"}, "run_times": {"this_property": ["Our DFT code, r²SCAN+rVV10 single point with Bader charges (12 atoms, 128 k-points): 25 s on 4 vCPUs (Intel Xeon)."]}}